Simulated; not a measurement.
{"material": "A free film of monoclinic (P2₁/c) HfO2 with (001) faces, 6 layers of cations thick, in a 2×1 cell, at its crystal's own lattice, bare, doped with 1 × (1 La for Hf and 1 interstitial H) in the cell", "series": ["A free film of HfO2, 6 layers of cations thick, with 4 in each, at its crystal's own lattice, doped with 1 × (1 La for Hf and 1 interstitial H) in the cell. What changes is the phase and its face.", "A free film of monoclinic (P2₁/c) HfO2 with (001) faces, 6 layers of cations thick, in a 2×1 cell, at its crystal's own lattice, bare, doped with 1 × (a dopant's neutral group) in the cell. What changes is the dopant.", "A free film of a compound in the phase monoclinic (P2₁/c) with (001) faces, 6 layers of cations thick, in a 2×1 cell, at its crystal's own lattice, bare, doped with 1 × (1 La for the host's cation and 1 interstitial H) in the cell. What changes is the compound."], "method": "Plane-wave PAW DFT in VASP 6.6.1, with static nuclei and a 600 eV cutoff, on a neutral periodic film of Hf23LaO48H with 14 Å of vacuum and a dipole correction. It was cut from the crystal's r²SCAN+rVV10 structure (indexed on a cell of 5.087, 5.183 and 5.249 Å at 90.0°, 99.3° and 90.0°), with a face of 10.174 × 5.183 Å at 90.0°. Energies are on a 1×2 k-mesh that is shifted off Γ. Levels are on a 1×2 one with Γ, which can miss a band's edge, and so are HSE06's energies, as differences from r²SCAN+rVV10's. One-shot HSE06 is HSE06's energy and levels on r²SCAN+rVV10's orbitals, without self-consistency. There is no vibrational energy, substrate or electrode. The cell has 24 cation sites, 4 in each layer, so the dopants aren't dilute. At each depth the learned potential PET-MAD, with an electrostatic term of ours, searched their sites and surroundings, from the undoped film's r²SCAN+rVV10 structure. The dopants stay in the named layers of cations, or for an anion beside them, and anything that only balances their charge may lie about a layer further. The middle is only 2 layers under a face's, so it isn't the bulk. It is both central layers, which dopants may share, so the sign of the vacuum's step there can depend on which the search took. r²SCAN+rVV10 relaxed the lowest few, with every atom free and steps from PET-MAD, and the other functionals' values are single points on the lowest that keeps the phase, or failing that the lowest. For the solution energy the undoped film takes up 1 cation of hexagonal La2O3 and 0.5 H2O and gives off 1 cation of monoclinic HfO2, with molecules as free ones at 0 K. By our own mark, a doped film keeps its phase if the bonds of the half of its cations that lie furthest from the dopants are, as vectors, within 0.16 Å of the undoped film's on average.", "known_errors": ["r²SCAN+rVV10's segregation energies, against 4 estimated from annealed surfaces (Y in ZrO2 and Al2O3, Ca in MgO and Mg in Al2O3): 143% off on average (our mark is 50%), and 3 are too large in size; 4 of 4 have the right sign. This missed our marks. Their trends across dopants, and the solution energies, are unchecked.", "The crystals' ionisation energies in HSE06, one-shot or self-consistent, against 9 from photoemission on oxides and GaN: 7% off on average (our mark is 10%), and 3 are too large in size; the changes between them are 71% off (mark 50%), and 24 of 27 go the right way. This missed our marks.", "A search with twice the effort, from another seed, found a lower form, by over 0.05 eV a cell, in 3 of 35 of the dopants' depths that keep their phase. The largest gain was 1.05 eV a cell, or 70% of their mean solution energy.", "In PBEsol, Quantum ESPRESSO's energies for each area differ from VASP's by 1.1% on average, in 82 of our bare films.", "On average over the 348 of our bare HfO2 films that had both, one-shot HSE06 differs from self-consistent HSE06 by 0.3% in the energy for each area, +0.05 eV (+0.6%) in the ionisation energy and +0.13 eV (+2.5%) in the gap.", "Another code, our DFT code, with its own PAW files, puts the polar, antipolar and tetragonal crystals' r²SCAN+rVV10 energies over the monoclinic's within 2.1 meV per cation of VASP's, and within 3.5%.", "A dopant's own empty level may be further off. One-shot gaps are wider than self-consistent ones by 10% in TiO2, 32% in CeO2, and within 5% of them in our other compounds that had both.", "A doped film often has several nearly tied forms, and which is lowest can change the vacuum's step by 1 eV, or as much as its whole size."], "thickness_at_the_crystal's_density_nm": 1.55, "segregation_energy_eV_per_La": {"about": "The film's energy with the dopants there, over that with them in its middle.", "in the top layer": {"r²SCAN+rVV10": -3.532, "r²SCAN": -3.442, "PBEsol": -3.265, "LDA": -3.477, "one-shot HSE06": -3.329, "methods_agree_on_the_sign": "yes"}, "in the second layer": {"r²SCAN+rVV10": -1.48, "r²SCAN": -1.409, "PBEsol": -1.512, "LDA": -1.675, "one-shot HSE06": -1.399, "methods_agree_on_the_sign": "yes"}}, "about_the_edges": "Against the vacuum beside each face. The film's own edges are its last filled and first empty levels, wherever in the film they lie.", "the_undoped_film's_own_edges_eV": {"r²SCAN+rVV10": {"top": {"ionisation_energy": 7.4, "electron_affinity": 3.22}, "bottom": {"ionisation_energy": 7.4, "electron_affinity": 3.22}, "gap": 4.18}, "one-shot HSE06": {"top": {"ionisation_energy": 8.17, "electron_affinity": 2.78}, "bottom": {"ionisation_energy": 8.17, "electron_affinity": 2.78}, "gap": 5.39}}, "about_the_sites": "Coordinations are Hoppe's effective ones, with their weighted bond lengths, and charges are Bader's.", "with_the_dopants": {"in the top layer": {"search": "PET-MAD relaxed 580 starts, of which 0 left the phase, and r²SCAN+rVV10 relaxed 3. Of PET-MAD's starts, 8 came from the forms that like dopants or hosts take. The others ended +0.15 and +0.26 eV from this one.", "r²SCAN+rVV10_change_in_the_bonds_far_from_them_A": 0.01, "that_change_in_each_layer_from_the_top_A": [0.35, 0.1, 0.04, 0.02, 0.01, 0.01], "solution_energy_eV_per_La": {"r²SCAN+rVV10": -2.584, "r²SCAN": -2.445, "PBEsol": -2.334, "LDA": -2.723, "one-shot HSE06": -2.348, "methods_agree_on_the_sign": "yes"}, "change_from_the_undoped_film_in_the_top's_vacuum_over_the_bottom's_eV": {"PBEsol": -1.06, "LDA": -1.07}, "the_film's_own_edges_eV": {"r²SCAN+rVV10": {"top": {"ionisation_energy": 6.3, "electron_affinity": 2.12}, "bottom": {"ionisation_energy": 7.4, "electron_affinity": 3.21}, "gap": 4.18}, "one-shot HSE06": {"top": {"ionisation_energy": 7.07, "electron_affinity": 1.68}, "bottom": {"ionisation_energy": 8.16, "electron_affinity": 2.77}, "gap": 5.39}}, "r²SCAN+rVV10_sites": [{"what": "La", "depth_under_the_top_layer_A": -0.57, "coordination": 4.0, "bond_A": 2.329, "bader_charge_e": 2.17}, {"what": "H", "depth_under_the_top_layer_A": -1.18, "distances_to_those_before_A": [3.06]}]}, "in the second layer": {"search": "PET-MAD relaxed 588 starts, of which 0 left the phase, and r²SCAN+rVV10 relaxed 6. Of PET-MAD's starts, 9 came from the forms that like dopants or hosts take. The others ended +0.78, +1.06, +1.10, +1.12 and +1.13 eV from this one.", "r²SCAN+rVV10_change_in_the_bonds_far_from_them_A": 0.06, "that_change_in_each_layer_from_the_top_A": [0.69, 0.38, 0.16, 0.08, 0.05, 0.03], "solution_energy_eV_per_La": {"r²SCAN+rVV10": -0.532, "r²SCAN": -0.412, "PBEsol": -0.581, "LDA": -0.92, "one-shot HSE06": -0.418, "methods_agree_on_the_sign": "yes"}, "change_from_the_undoped_film_in_the_top's_vacuum_over_the_bottom's_eV": {"PBEsol": 0.26, "LDA": 0.25}, "the_film's_own_edges_eV": {"r²SCAN+rVV10": {"top": {"ionisation_energy": 7.73, "electron_affinity": 3.55}, "bottom": {"ionisation_energy": 7.42, "electron_affinity": 3.24}, "gap": 4.18}, "one-shot HSE06": {"top": {"ionisation_energy": 8.5, "electron_affinity": 3.1}, "bottom": {"ionisation_energy": 8.19, "electron_affinity": 2.79}, "gap": 5.39}}, "r²SCAN+rVV10_sites": [{"what": "La", "depth_under_the_top_layer_A": 2.53, "coordination": 6.6, "bond_A": 2.405, "bader_charge_e": 2.14}, {"what": "H", "depth_under_the_top_layer_A": 0.58, "distances_to_those_before_A": [3.05]}]}, "in the middle": {"search": "PET-MAD relaxed 581 starts, of which 5 left the phase, and r²SCAN+rVV10 relaxed 3. Of PET-MAD's starts, 9 came from the forms that like dopants or hosts take. The others ended +0.02 and +0.17 eV from this one.", "r²SCAN+rVV10_change_in_the_bonds_far_from_them_A": 0.07, "that_change_in_each_layer_from_the_top_A": [0.03, 0.05, 0.12, 0.26, 0.2, 0.1], "solution_energy_eV_per_La": {"r²SCAN+rVV10": 0.948, "r²SCAN": 0.997, "PBEsol": 0.932, "LDA": 0.754, "one-shot HSE06": 0.981, "methods_agree_on_the_sign": "yes"}, "change_from_the_undoped_film_in_the_top's_vacuum_over_the_bottom's_eV": {"PBEsol": 0.21, "LDA": 0.21}, "the_film's_own_edges_eV": {"r²SCAN+rVV10": {"top": {"ionisation_energy": 7.42, "electron_affinity": 3.36}, "bottom": {"ionisation_energy": 7.19, "electron_affinity": 3.14}, "gap": 4.06}, "one-shot HSE06": {"top": {"ionisation_energy": 8.19, "electron_affinity": 2.91}, "bottom": {"ionisation_energy": 7.97, "electron_affinity": 2.68}, "gap": 5.28}}, "r²SCAN+rVV10_sites": [{"what": "La", "depth_under_the_top_layer_A": 8.1, "coordination": 6.5, "bond_A": 2.367, "bader_charge_e": 2.17}, {"what": "H", "depth_under_the_top_layer_A": 9.88, "distances_to_those_before_A": [3.03]}]}}, "r²SCAN+rVV10_structure_with_the_dopants_in_the_top_layer": {"cell_A": [[10.174, 0.0, 0.0], [0.0, 5.183, 0.0], [0.0, 0.0, 29.4]], "fractional_positions": {"H": "0.0688 0.0744 0.7612", "O": "0.6784 0.6014 0.7607; 0.1802 0.7788 0.7552; 0.0153 0.2232 0.7525; 0.4777 0.1579 0.7416; 0.9185 0.6957 0.7037; 0.4152 0.6797 0.6990; 0.2339 0.2716 0.6834; 0.7271 0.2548 0.6798; 0.6776 0.7574 0.6702; 0.1913 0.7791 0.6668; 0.0040 0.3403 0.6515; 0.4935 0.3107 0.6473; 0.9515 0.8345 0.6134; 0.4550 0.8256 0.6112; 0.7736 0.2654 0.5913; 0.2697 0.2594 0.5903; 0.7254 0.7483 0.5820; 0.2251 0.7478 0.5801; 0.0419 0.1824 0.5597; 0.5463 0.1754 0.5590; 0.9942 0.6805 0.5237; 0.4942 0.6759 0.5235; 0.8141 0.2478 0.5018; 0.3139 0.2478 0.5014; 0.7662 0.7616 0.4926; 0.2671 0.7609 0.4918; 0.5867 0.3322 0.4708; 0.0853 0.3312 0.4707; 0.5367 0.8311 0.4343; 0.0368 0.8300 0.4343; 0.8544 0.2649 0.4134; 0.3545 0.2648 0.4131; 0.8088 0.7517 0.4023; 0.3091 0.7521 0.4018; 0.6256 0.1849 0.3828; 0.1255 0.1847 0.3827; 0.5794 0.6824 0.3438; 0.0794 0.6826 0.3437; 0.8882 0.2383 0.3262; 0.3883 0.2382 0.3260; 0.8524 0.7525 0.3091; 0.3525 0.7524 0.3088; 0.6553 0.3038 0.2953; 0.1555 0.3044 0.2952; 0.6229 0.8100 0.2507; 0.1225 0.8105 0.2507; 0.8964 0.2978 0.2389; 0.3967 0.2974 0.2388", "La": "0.7800 0.9619 0.7406", "Hf": "0.3143 0.9749 0.7204; 0.0866 0.5195 0.7126; 0.5722 0.4568 0.7114; 0.8330 0.5496 0.6401; 0.3372 0.5463 0.6348; 0.6218 0.0447 0.6238; 0.1127 0.0580 0.6231; 0.8766 0.9626 0.5490; 0.3789 0.9620 0.5482; 0.6613 0.4625 0.5348; 0.1606 0.4645 0.5338; 0.9197 0.5479 0.4598; 0.4209 0.5467 0.4595; 0.7030 0.0491 0.4457; 0.2031 0.0488 0.4453; 0.9639 0.9611 0.3701; 0.4641 0.9615 0.3699; 0.7436 0.4623 0.3569; 0.2437 0.4624 0.3567; 0.0075 0.5394 0.2782; 0.5077 0.5390 0.2781; 0.7763 0.0513 0.2699; 0.2763 0.0515 0.2697"}}, "run_times": ["a crystal's r²SCAN+rVV10 relaxation in VASP, with steps from PET-MAD (12 atoms): 473 s on 16 vCPUs (AMD EPYC).", "a search of the faces with the learned potential PET-MAD, 4 runs (36 to 72 atoms): 132 to 349 s each on 16 vCPUs (AMD EPYC, Intel Xeon).", "a film's r²SCAN+rVV10 relaxation in VASP, with steps from PET-MAD, 17 runs (36 to 73 atoms): 607 to 2,398 s each on 16 vCPUs (AMD EPYC, Intel Xeon).", "a search of the dopants' sites with the learned potential PET-MAD, 12 runs (73 atoms): 181 to 469 s each on 32 vCPUs (AMD EPYC, Intel Xeon).", "a search of the dopants' sites with the learned potential PET-MAD, 11 runs (73 atoms): 22 to 125 s each on 8 vCPUs (AMD EPYC, Intel Xeon).", "a film's single points in VASP, in r²SCAN+rVV10, r²SCAN, PBEsol and the LDA, with Bader's charges by critic2, 4 runs (72 to 73 atoms): 1,451 to 3,954 s each on 16 vCPUs (AMD EPYC, Intel Xeon).", "a film's one-shot HSE06 single point in VASP, after one in r²SCAN+rVV10, 4 runs (72 to 73 atoms): 907 to 2,889 s each on 16 vCPUs (AMD EPYC, Intel Xeon).", "a crystal's single points in VASP, in r²SCAN+rVV10, r²SCAN, PBEsol and the LDA, with Bader's charges by critic2, 2 runs (5 to 24 atoms): 186 to 471 s each on 8 vCPUs (AMD EPYC).", "a crystal's one-shot HSE06 single point in VASP, after one in r²SCAN+rVV10 (24 atoms): 163 s on 16 vCPUs (AMD EPYC).", "a crystal's r²SCAN+rVV10 relaxation in VASP, with steps from PET-MAD (5 atoms): 461 s on 8 vCPUs (AMD EPYC).", "a crystal's one-shot HSE06 single point in VASP, after one in r²SCAN+rVV10, 2 runs (5 to 12 atoms): 135 to 155 s each on 8 vCPUs (AMD EPYC).", "a crystal's single points in VASP, in r²SCAN+rVV10, r²SCAN, PBEsol and the LDA, with Bader's charges by critic2 (12 atoms): 176 s on 16 vCPUs (AMD EPYC).", "a molecule's r²SCAN+rVV10 relaxation in VASP, and its single points in the other functionals (3 atoms): 457 s on 16 vCPUs (AMD EPYC)."]}